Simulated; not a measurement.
{"formula": "Li2CdSiS4", "space_group": "Pmn2_1", "property": "point defect", "of": {"defect": "Cd vacancy"}, "method": {"name": "r²SCAN supercell at one k-point, searched from several starting structures in PBEsol, corrected for its size, and set against HSE06's band edges", "program": "VASP 6.6.1, with our DFT code for the band edges and the permittivity, and pydefect 0.10.1 for the correction", "known_error": "This sort of defect wasn't checked systematically, but donors' levels deeper than 0.1 eV were 0.4 eV from measured ones on average, and anion vacancies' 0.6 eV, and localised holes were up to 0.8 eV too deep; formation energies were 0.5 eV off for Schottky and Frenkel pairs, nearly all in halides, and a like calculation of neutral oxygen vacancies was 0.8 eV off."}, "notes": ["Charges from +4 to −2 were calculated, in a supercell of 64 atoms whose images lie 12.0 Å apart. There, at one mean-value k-point, away from Γ, VASP relaxed 45 defect structures with PBEsol, and then, with r²SCAN, the best at each charge that the defect held. A relaxation stops, often at its first step in the second functional, once it is predicted to gain under 4 meV more in the first or 8 meV in the second, and that gain is counted. One that runs out of steps may have up to 50 meV left. The size correction (after Kumagai and Oba) uses a static permittivity of 6.3 to 8.1 by axis.", "The remaining notes are on the crystal's structure and ground state.", "The gap in r²SCAN is typically 20 to 30% too narrow, by our tests."], "caution": "Some of these results are doubtful; see the notes after them.", "values": {"host_band_gap_eV": 3.87, "stable_charges": [2, 0, -1, -2], "further_charges_may_be_stable": true, "transition_levels": [{"charges": "+2/0", "above_valence_band_eV": 0.86, "below_conduction_band_eV": 3.0}, {"charges": "0/-1", "above_valence_band_eV": null, "below_conduction_band_eV": null}, {"charges": "-1/-2", "above_valence_band_eV": 1.8, "below_conduction_band_eV": 2.06, "kind": "hole localised at the defect"}], "formation_energy_with_fermi_level_at_valence_band_top_eV": {"+4": 1.08, "+2": 0.25, "0": 1.98, "-1": 3.36, "-2": 5.16}, "formation_energy_with_fermi_level_in_mid_gap_eV": 1.3, "growth_for_these_energies": {"favours_the_defect": "most", "chemical_potentials_from_elements_at_0_K_eV": {"Cd": -1.88}, "in_equilibrium_with": ["elemental S", "solid Li₂SiS₃ from the Materials Project"]}, "opposite_growth": {"chemical_potentials_from_elements_at_0_K_eV": {"Cd": -0.16}, "in_equilibrium_with": ["elemental Si", "solid Li₄SiS₄ (structure by analogy)", "solid CdS from the Materials Project"], "adds_to_formation_energy_eV": 1.72}, "unpaired_electrons": {"+2": 0, "0": 0, "-1": 1, "-2": 0}, "capture_of_a_carrier": {"charge_before": -1, "captures": "electron", "zero_phonon_line_eV": 2.06, "relaxation_energy_eV": 0.51, "mean_phonon_energy_meV": 52, "huang_rhys_factor": 9.7, "classical_barrier_to_nonradiative_capture_eV": 1.2, "emission_peak_if_radiative_eV": 1.56, "emission_width_at_300_K_eV": 0.44}}, "structure": {"cell": {"a": 7.662, "b": 6.801, "c": 6.342}, "sites": [["Li", "4b", 0.2457, 0.1702, 0], ["Cd", "2a", 0, 0.3554, 0.4998], ["Si", "2a", 0, 0.6756, 1.0006], ["S", "2a", 0, 0.3761, 0.903], ["S", "2a", 0, 0.6947, 0.3361], ["S", "4b", 0.223, 0.8282, 0.8825]], "relaxed_in": "r²SCAN", "starting_structure": "a calculated one from the Open Quantum Materials Database"}, "ground_state": {"method": "r²SCAN", "program": "our DFT code", "energy_above_hull_meV_per_atom": 0, "magnetic_order": "none"}, "notes_on_the_results": {"notes": ["Aligned by the mean electrostatic potential, HSE06's valence-band top lies 0.46 eV below r²SCAN's, and its conduction-band bottom 0.17 eV above r²SCAN's, whose gap is 3.23 eV with the supercell's settings. Unless it is said below, a deep level stays put while those edges move, so its depth changes by that edge's shift.", "The level (+2/0) is where those two charges cross, but the charge +1 may be stable between them, since no state was found that holds its electron, but with a calculated band mass of 0.31 free-electron masses that would be bound too tightly for a hydrogen-like model. The charge of 0 may not be stable at all, since the state at a charge of +1 may lie lower. The level (0/−1) isn't settled, since if the localised hole comes out too deep, it comes out too near the valence band. The crossing (0/−2) doesn't depend on that, and lies 1.59 eV above the valence-band top. At the level (−1/−2) the hole is localised on a single S (one with 2 Li and 1 Si neighbours). Its energy is taken from the orbital that it empties, in the distorted cell with that orbital filled, since r²SCAN would spread it out, and moves with the valence-band top from r²SCAN to HSE06.", "At a charge of −2, its 4 nearest S (at first 2.53 to 2.57 Å away) move by under 0.05 Å on average. At a charge of 0, one S atom nearby moves 1.1 Å towards the site, and then has 1 S at 2.10 Å and 1 Si at 2.25 Å, while one other S atom moves 1.0 Å. At a charge of +2, one S atom nearby moves 2.8 Å, into the empty site, and then has 2 S at 2.06 Å. At a charge of −1 the defect has the localised hole. 76% of its orbital is on one S. The S's bond to Si, of 2.05 Å, lengthens by 0.11 Å, and its 2 bonds to Li, of 2.34 Å, lengthen by 0.15 Å.", "At a charge of −1 the defect can capture an electron from the conduction-band bottom, which frees 2.06 eV. The atoms then move, by 2.0 amu^½ Å in mass-weighted distance, and give 0.51 eV to phonons, so the emission peaks at 1.56 eV. Of that relaxation, 0.14 eV is the correction for the cell's size, mostly for the ions' polarisation beyond it. The motion and its forces are only those within the cell. By the forces that set off that motion, the phonons' mean energy is 52 meV, and so the Huang–Rhys factor is 9.7. That makes the band 0.38 eV wide at half its height in the cold, and 0.44 eV at 300 K. The two states' parabolas cross 1.2 eV up, which is the classical barrier to capture without light. Any error in HSE06's gap passes into these energies. Stiff modes rule the phonons' mean energy, so the Huang–Rhys factor is a lower bound. In our tests in GaN, this method's emission peaks were 0.15 to 0.9 eV too low.", "At a charge of +4 at least one starting structure didn't settle, or rearranged the whole cell, and is left out. At a charge of 0 or above, the vacancy's holes can bond the anions around it in many ways. So further starting structures brought those anions together, or moved one towards the empty site. The most promising new structures, if any, were also relaxed in r²SCAN, and count where it finds them clearly lower. A still lower one isn't ruled out.", "These further numbers aren't settled. A state at a charge of +1 isn't counted, since this method can't put a further, loosely held hole on the same footing as the trapped first one. If it is counted, then by r²SCAN's own states, at +4, +3, +2, +1, 0, −1 and −2, without the trapped one, the metastable (+2/+1) lies 1.60 eV above the valence-band top. A carrier in a wide orbital is counted from its band edge there, and moves with it from r²SCAN to HSE06. The energy of so spread a hole depends on the cell. At its one k-point, the perfect crystal's highest filled level lies 0.04 eV below the valence-band top.", "With the Fermi level at the conduction-band bottom, Li on Cd's site and a distant vacancy of Li together cost 0.9 eV less, so there this vacancy may turn into such a pair. By this method a hole also traps itself in the perfect crystal, by 0.21 eV, so no more than the rest of its depth binds it to the defect.", "These numbers aren't settled, and are only for information. Counted from the valence-band top, the runs put the level (0/−1) at 1.38 eV.", "With the Fermi level less than 1.28 eV below the conduction-band bottom its energy is below zero, so it would form until it had pushed the Fermi level back.", "The size correction reaches 3.1 eV, so the energy at a charge of +4 is less sure. The charge −1 is stable by only 0.21 eV, which is within this method's error, so it may not be stable at all. Only the nearest neighbours are listed, so longer bonds may be left out. HSE06 often makes so wide a gap too narrow, by a few tenths of an eV or, in the widest, by over 2 eV, so levels may lie further from one edge or both than is given, and one just inside the true gap may be missed. The edges' error also passes into the formation energies of charged states, and of those with a shallow or localised carrier."]}, "run_times": {"this_property": ["Our DFT code, r²SCAN single point (16 atoms, 36 k-points): 9 s on 4 vCPUs (AMD EPYC 9R45).", "Our DFT code, HSE06 single point with band energies (16 atoms, 3×3×3 k-mesh, bands at 2 k-points): 56 s on 16 vCPUs (AMD EPYC).", "Our DFT code, r²SCAN single point with band energies (16 atoms, 64 k-points, bands at 4 k-points): 23 s on 4 vCPUs (AMD EPYC).", "Our DFT code, r²SCAN DFPT Γ-point phonons, permittivity and Born charges with their ground state (16 atoms, 36 k-points, further k-points of its own for the field's response): 6 s on one H100 GPU.", "pydefect, finite-size charge corrections, 50 runs: 1 to 5 s each on 4 vCPUs, summing to 2.2 min.", "Its runs, timed or not, include those on the perfect crystal, and any on an element, but not those behind its hull of competing phases."]}}